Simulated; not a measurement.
{"formula": "La3Ag3Al8", "space_group": "Immm", "property": "optical response and colour of a metal", "method": {"name": "r²SCAN", "program": "dft", "known_error": "In our tests on 21 metals, its reflectance near 633 nm missed the measured one by 4 percentage points in the median, but by 19 to 28 in copper, TiN and AuAl₂, and in an earlier test by 38 in VN."}, "notes": ["The spectrum is that of independent particles, without local fields or spin–orbit coupling. The free electrons' damping isn't calculated, but taken as 0.1 eV. The transitions between bands are smeared by 0.1 eV, and their lifetimes, which would smooth peaks and dips, are left out.", "A reflectance is a flat surface's at normal incidence, and the colour is that of its mirror reflection in daylight. They and ε are means over polarisations. The film is free-standing and has that mean ε, and the sunlight is AM1.5G. The sphere is far smaller than the wavelength, and a value for a range is a mean over photon energy.", "r²SCAN puts the filled d bands of Ag too high, so any transitions from them begin too low, in a true metal by some tenths of an eV. r²SCAN misplaces the f levels of La, so the transitions from or to them are unreliable.", "The lowest plasmon is taken as the first energy at which ε₁ rises through zero with an ε₂ under 2, or under 5 if that zero is sharp. The strongest peak of energy loss can lie far higher. Over 8 eV ε₁ often grazes zero, so the plasmon can be many eV wide, and another zero could have counted. Its energy hasn't been tested against measurement."], "structure": {"cell": {"a": 4.541, "b": 9.802, "c": 13.244}, "sites": [["La", "2a", 0, 0, 0], ["La", "4i", 0, 0, 0.2989], ["Ag", "2d", 0.5, 0, 0.5], ["Ag", "4h", 0, 0.202, 0.5], ["Al", "8l", 0, 0.2824, 0.1349], ["Al", "8l", 0, 0.3631, 0.3396]], "relaxed_in": "r²SCAN", "starting_structure": "a calculated one from the Alexandria database"}, "values": {"unscreened_plasma_energy_of_free_electrons_eV": 2.21, "least_unscreened_plasma_energy_over_polarisations_eV": 1.97, "polarisation_of_plasmon_and_onset": "along c", "lowest_plasmon_eV": 13.24, "interband_onset_eV": null, "reflectance_percent": {"450 nm": 62, "550 nm": 61, "633 nm": 59, "650 nm": 59}, "permittivity_at_633_nm": {"ε1": 0.4, "ε2": 29}, "interband_ε2": {"0.5 eV": 60, "0.75 eV": 47, "1 eV": 47, "1.25 eV": 35, "1.5 eV": 36, "2 eV": 29, "3 eV": 14, "5 eV": 6.7}, "colour_CIELAB": {"L*": 82, "a*": -2, "b*": -1, "C*": 2}, "sunlight_absorbed_by_an_opaque_piece_percent": 39, "daylight_through_a_10_nm_film_percent": 15, "width_of_hyperbolic_range_eV": 0.0, "absorption_of_a_small_sphere_in_water_um2_per_um3": {"400 to 700 nm": 12, "700 to 1350 nm": 3.7}, "mean_interband_ε2_from_800_to_2500_nm": 44}, "ground_state": {"method": "r²SCAN", "program": "dft", "energy_above_hull_meV_per_atom": 56, "magnetic_order": "none"}, "notes_on_the_results": {"notes": ["The free electrons' plasma energy is 2.21 eV (2.3 along a, 2.0 along b and 2.3 along c). The plasmon is given for light polarised along c, where the crystal conducts best. That polarisation's ε₁ first rises through zero at 0.23 eV, but with an ε₂ of 87 that is too damped to count as a plasmon. The lowest zero that is sharp, or has little loss, is the plasmon at 13.24 eV.", "For light polarised along c, the ε₂ of the transitions between bands is already over 1 at 0.3 eV, the lowest energy that is looked at, so no onset is given. A clear window, in which it stays under 1 just above the plasmon, is looked for only where the plasmon lies under 5 eV.", "At 633 nm, by axis, ε is 0.21 + 30i along a, −0.88 + 24i along b and 1.9 + 33i along c. Depending on the polarisation, it reflects 60% along a, 57% along b and 60% along c, a contrast of 3 points.", "The absorption of a small sphere of it in water has no strong, clear peak between 0.5 and 5 eV, but rises to 80 μm² per μm³ by 5 eV. The sphere's plasmon needs ε₁ near −3.5 and a small ε₂.", "From 1.50 eV to 2.04 eV, ε₁ is negative for one polarisation and positive for another. But to count as hyperbolic it has to be larger in size than ε₂ in both, and no such range is 0.05 eV wide. Within that stretch it comes nearest at 1.68 eV, where ε is 2.8 + 34i along a, −2.7 + 29i along b and 3.6 + 38i along c."]}, "run_times": {"this_property": ["r²SCAN single point with independent-particle optics (14 atoms, 288 k-points, 144-point k-mesh for the optics, 178 bands, k·p interpolation between the k-points): 57 s on 16 vCPUs (AMD EPYC)."]}}